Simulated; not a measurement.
{"film": "amorphous Zr₂Al₂O₇", "gas": "H₂O", "method": "Plane-wave PAW DFT in VASP 6.6.1, at Γ, in fixed periodic cells with one neutral molecule or atom of the gas. The learned potential PET-MAD-S 1.6, with D3, proposed the sites and paths, and chose the optimiser's steps. Any structure here was then relaxed on r²SCAN+rVV10's own forces, with a cutoff of 400 eV and VASP's standard PAW datasets for most non-metals. Those settings also gave the vibrations, and leave multiple bonds such as N₂'s about 1% too long. Energies are single points at those structures, with more accurate datasets and a cutoff of 600 eV, in r²SCAN+rVV10, rev-vdW-DF2, PBE0-D3(BJ) and r²SCAN. The last lacks long-range dispersion, and any of them may prefer another site or path than the first's. Spin is assumed to be absent. Energies have no zero-point or thermal term, unless they say so.", "cells": "The film is modelled by 6 periodic cells, with no surface, which were chosen from 8 for a low energy and a wide gap. First the learned potential PET-MAD-S 1.6 quenched them from the melt at a median of about 60 K/ps, with springs to keep hot anions from pairing. r²SCAN, in an earlier build of our DFT code, then aged each by keeping whichever of over 100 local disturbances lowered it, and r²SCAN+rVV10 relaxed it to zero stress. This case tried 5 of them, with their atoms relaxed again in VASP.", "check_against_measurements": "This case has no verdict of its own. r²SCAN+rVV10's medians, with zero-point energy, were compared with measurements by marks that were set beforehand. Plain, melt-quenched amorphous SiO₂ passes, against silica glass. For He, Ne, H₂, O₂, Ar and N₂ the barriers to diffusion are off by 0.11 eV (14%) on average, and the permeabilities, at 200 to 1,000 °C, by a factor of 5. With Kr too, the permeabilities' activation energies are off by 0.16 eV (19%). Ar's barriers are too high, and O₂'s and N₂'s too low. SiO₂ of ordinary density that was built by bond switching is too open: its permeabilities are about 30 times too high, and their activation energies just miss their mark of 25%. A looser set of four barriers to diffusion, whose real films may differ from these cells, is off by 44%, and misses its mark of 35%. He's in amorphous ZrSiO₄ is within 1%, and water's is too low by under 10% in SiO₂ and by about a quarter in porous SiCOH, but H₂'s in hydrogenated carbon is six times too high. Against membranes that probably have pores or defects, with no mark, the activation energies of He and H₂ in SiC:H are six to eight times too high, and in the most methylated SiCOH, He's is about 20% too high and CO₂'s a third of the measured one. So a deposited film may pass a gas far more easily than these cells do.", "known_errors": "These are of the barrier to permeation in r²SCAN+rVV10, with percentages of the values' mean size. A case's cells scatter by 0.42 eV (37%) on average, as a standard deviation, so a median of five is itself rough. In cells of 22 films, nearly all of light elements, eight k-points or single points in a second code (our DFT code) each moved it by under 0.01 eV (under 1%) on average. Relaxing at the final settings moved it by 0.02 eV (1%), mostly through one cell that fell by a fifth. In the learned potential, eight copies of the cell with one molecule lowered it by 0.04 eV (3%) on average, and by up to 0.12 eV, in the 20 that converged. A harder search from another seed gave the same value, to 0.03 eV, in 24 of 28 cells, a lower one in two, a higher one in one, and no path in one. ", "film_alone": {"atoms_in_a_cell": {"Al": 20, "O": 70, "Zr": 20}, "density_g_per_cm3": 4.66, "median_gap_at_Γ_eV": {"r²SCAN+rVV10": 3.95, "rev-vdW-DF2": 3.5, "PBE0-D3(BJ)": 5.84, "r²SCAN": 3.97}}, "definitions": "A cell's path is the lowest that was found on which the gas can go on without end, in any one direction, through the periodic film. A window is a narrow place between two voids, and a top is a maximum of the energy along a path. The barrier to permeation is the highest top's energy minus the free gas's, and is negative where the whole path lies below that. The barrier to diffusion is that top's energy minus the cell's lowest site's, for a gas that has come to equilibrium among the sites. The gas has to stay whole, with no new covalent bond, though it may bind to a metal's ion, and H₂O, NH₃, HF and H₂ to any cation. Nothing here includes pinholes, cracks, grain boundaries, pores wider than a cell or transport after a reaction, any of which can carry far more in a real film.", "cells_with_a_value": 0, "doubts": ["Some of these results are doubtful; see the notes after them."], "notes_on_the_results": {"doubts": ["The gas broke up or bonded to the film in 354 of the learned potential's 730 relaxations to a site, and in r²SCAN+rVV10's runs at 7 of 15 sites and tops. Those runs are left out. Many starts force it into tight places, so that share isn't a likelihood. Such a reaction could hold it more tightly, or carry it through in another form. A path also has to go round any hop in which it reacts, which can make the barrier far higher.", "There is no value in cells 1, 2, 3 and 5. The learned potential found no endless path on which the gas that it was shown stays whole, so DFT had none to try.", "There is no value in cell 4. r²SCAN+rVV10 was run at 5 of the proposed tops, which left no path whose highest top it had converged. The gas reacted at 5."]}, "run_times": ["r²SCAN+rVV10 relaxation and vibrations of the free gas, in VASP (3 atoms): 507 s on 16 vCPUs (Intel Xeon).", "single points in r²SCAN+rVV10, then rev-vdW-DF2, then r²SCAN, then PBE0-D3(BJ), in VASP, 11 runs (3 to 113 atoms): 158 to 3,785 s each on 16 vCPUs (AMD EPYC, Intel Xeon).", "r²SCAN+rVV10 relaxation of the film alone, in VASP, 9 runs (110 atoms): 166 to 1,144 s each on 16 vCPUs (AMD EPYC, Intel Xeon).", "the search for sites and paths with the learned potential PET-MAD-S 1.6, 5 runs (113 atoms): 1,342 to 3,112 s each on 16 vCPUs (AMD EPYC).", "r²SCAN+rVV10 relaxation of the gas at a site, in VASP, 10 runs (113 atoms): 177 to 497 s each on 16 vCPUs (AMD EPYC, Intel Xeon).", "single points in r²SCAN+rVV10, in VASP, 5 runs (110 atoms): 261 to 337 s each on 16 vCPUs (AMD EPYC, Intel Xeon).", "r²SCAN+rVV10 vibrations of the gas in the held film, in VASP, 5 runs (113 atoms): 968 to 1,651 s each on 16 vCPUs (AMD EPYC, Intel Xeon).", "r²SCAN+rVV10 search for the saddle at a top, in VASP, 5 runs (113 atoms): 473 to 3,170 s each on 16 vCPUs (AMD EPYC, Intel Xeon)."]}